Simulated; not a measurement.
{"formula": "ScHf2Pd9", "space_group": "P4/mmm", "property": "plasma frequency and Fermi velocity", "method": {"name": "r²SCAN", "program": "The DFT code and BoltzTraP2 26.3.1", "known_error": "In our tests on 28 metals, its plasma frequencies missed the measured ones by 13% in the median and were mostly too high, most of all in the magnets Fe and FeSn, at 1.7 and 2.6 times the measured."}, "notes": ["BoltzTraP2 interpolated the bands from 126 irreducible k-points. The sums over the Fermi surface are at 300 K, without spin–orbit coupling. The plasma frequency is Drude's, unscreened. All electrons are taken to have one mean free path λ, which isn't calculated. Correlations that make electrons heavier are left out."], "values": {"plasma_frequency_eV": 3.59, "rms_fermi_velocity_1e5_m_per_s": 7.97, "resistivity_times_mean_free_path_1e-16_ohm_m2": 31.7, "lowest_plasma_frequency_eV": 3.5, "highest_plasma_frequency_eV": 3.63, "resistivity_times_mean_free_path_along_best_axis_1e-16_ohm_m2": 30.3, "resistivity_times_mean_free_path_along_worst_axis_1e-16_ohm_m2": 34.8}, "structure": {"cell": {"a": 3.977, "c": 11.935}, "sites": [["Sc", "1a", 0, 0, 0], ["Hf", "2g", 0, 0, 0.3306], ["Pd", "1c", 0.5, 0.5, 0], ["Pd", "2e", 0, 0.5, 0.5], ["Pd", "2h", 0.5, 0.5, 0.3346], ["Pd", "4i", 0, 0.5, 0.1685]], "relaxed_in": "r²SCAN", "starting_structure": "a calculated one from the Alexandria database"}, "ground_state": {"method": "r²SCAN", "program": "dft", "energy_above_hull_meV_per_atom": 0, "magnetic_order": "none"}, "notes_on_the_results": {"notes": ["The plasma frequency is 3.63 eV in the ab plane and 3.50 along c, with a root mean square of 3.59. On their own k-mesh, these sums have 0.12 states per eV and atom at the Fermi level.", "The resistivity times λ is 30.3 × 10⁻¹⁶ Ω m² in the ab plane and 34.8 along c, with a harmonic mean of 31.7."]}, "run_times": {"this_property": ["r²SCAN single point with band energies (12 atoms, 256 k-points, bands at 56 k-points): 25 s on 4 vCPUs (AMD EPYC).", "r²SCAN single point with band energies, 2 runs (12 atoms, 256 k-points): 13 s (bands at 126 k-points) and 25 s (bands at 320 k-points) on 16 vCPUs (AMD EPYC).", "BoltzTraP2, band interpolation and Boltzmann transport, 2 runs (12 atoms, 6 bands): 13 s (56 irreducible k-points) and 14 s (126 irreducible k-points) on 4 vCPUs (AMD EPYC).", "Together these used 14 vCPU-minutes."]}}